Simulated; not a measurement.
{"formula": "LaAl", "space_group": "Cmcm", "property": "formation and cohesive energy", "units": {"formation energy": "eV per atom", "cohesive energy": "eV per atom"}, "notes": ["These energies are for 0 K, without zero-point motion, and without spin–orbit coupling unless their method names it.", "The starting structure is a calculated one from the Materials Project, with 8 atoms in the primitive cell.", "A method without structure_from relaxed the crystal itself. Its time sums all of its runs on this crystal, with any search of magnetic orders. A method with structure_from starts from that ground state, whose runs its time leaves out, and so does one with relaxed_again_from, which then relaxes the crystal by its own method. Runs on elements and free atoms, which many crystals share, are mostly left out too. Machines differ, so like runs' times can differ severalfold. K-points are counted before symmetry."], "calculated": {"learned potentials": [{"method": "MACE-MPA-0 (a learned potential that was trained on PBE), at its own relaxed structure and not DFT's", "program": "UPET 0.3.1; MACE 0.3.16; ASE 3.30", "values": {"formation energy": -0.417}, "vCPU_hours": 0.6, "longest_run": "The learned potentials MACE-MPA-0, PET-MAD, PET-OMat and PET-OMATPES, relaxation in each (29 atoms): 46 s on 4 vCPUs (AMD EPYC)", "time_is_shared_with": ["PET-MAD", "PET-OMATPES", "PET-OMat"]}, {"method": "PET-MAD (a learned potential that was trained on r²SCAN), at its own relaxed structure and not DFT's", "program": "UPET 0.3.1; MACE 0.3.16; ASE 3.30", "values": {"formation energy": -0.455}, "vCPU_hours": 0.6, "longest_run": "The learned potentials MACE-MPA-0, PET-MAD, PET-OMat and PET-OMATPES, relaxation in each (29 atoms): 46 s on 4 vCPUs (AMD EPYC)", "time_is_shared_with": ["PET-OMATPES", "PET-OMat", "MACE-MPA-0"]}, {"method": "PET-OMat (a learned potential that was trained on PBE), at its own relaxed structure and not DFT's", "program": "UPET 0.3.1; MACE 0.3.16; ASE 3.30", "values": {"formation energy": -0.408}, "vCPU_hours": 0.6, "longest_run": "The learned potentials MACE-MPA-0, PET-MAD, PET-OMat and PET-OMATPES, relaxation in each (29 atoms): 46 s on 4 vCPUs (AMD EPYC)", "time_is_shared_with": ["PET-MAD", "PET-OMATPES", "MACE-MPA-0"]}, {"method": "PET-OMATPES (a learned potential that was trained on r²SCAN), at its own relaxed structure and not DFT's", "program": "UPET 0.3.1; MACE 0.3.16; ASE 3.30", "values": {"formation energy": -0.451}, "vCPU_hours": 0.6, "longest_run": "The learned potentials MACE-MPA-0, PET-MAD, PET-OMat and PET-OMATPES, relaxation in each (29 atoms): 46 s on 4 vCPUs (AMD EPYC)", "time_is_shared_with": ["PET-MAD", "PET-OMat", "MACE-MPA-0"]}], "the local density approximation": [{"method": "LDA", "program": "our DFT code", "notes": ["Its PAW files were made for PBE, and in tests two programs' LDA formation energies typically differed by 0.01 eV per atom, and by 0.02 in oxides."], "values": {"formation energy": -0.403}, "vCPU_hours": 0.14, "longest_run": "Our DFT code, LDA relaxation (8 atoms, 180 k-points, 6 steps): 23 s on 4 vCPUs (Intel Xeon)"}], "GGAs": [{"method": "AM05", "program": "VASP 6.6.1", "values": {"formation energy": -0.397}}, {"method": "BLYP", "program": "our DFT code", "values": {"formation energy": -0.441}, "vCPU_hours": 0.15, "longest_run": "Our DFT code, BLYP relaxation (8 atoms, 180 k-points, 6 steps): 24 s on 4 vCPUs (Intel Xeon)"}, {"method": "PBE", "program": "VASP 6.6.1", "values": {"formation energy": -0.413}}, {"method": "PBE", "program": "our DFT code", "values": {"formation energy": -0.41}, "vCPU_hours": 0.13, "longest_run": "Our DFT code, PBE relaxation (8 atoms, 180 k-points, 6 steps): 25 s on 4 vCPUs (Intel Xeon)"}, {"method": "PBEsol", "program": "our DFT code", "values": {"formation energy": -0.404}, "vCPU_hours": 0.13, "longest_run": "Our DFT code, PBEsol single point with band energies (8 atoms, 240 k-points, bands at 197 k-points): 25 s on 4 vCPUs (Intel Xeon)"}, {"method": "PBEsol", "program": "VASP 6.6.1", "values": {"formation energy": -0.407}}, {"method": "revPBE", "program": "our DFT code", "values": {"formation energy": -0.409}, "vCPU_hours": 0.15, "longest_run": "Our DFT code, revPBE relaxation (8 atoms, 180 k-points, 5 steps): 24 s on 4 vCPUs (Intel Xeon)"}, {"method": "RPBE", "program": "our DFT code", "values": {"formation energy": -0.408}, "vCPU_hours": 0.14, "longest_run": "Our DFT code, RPBE relaxation (8 atoms, 180 k-points, 6 steps): 19 s on 4 vCPUs (Intel Xeon)"}], "GGAs with dispersion forces": [{"method": "BEEF-vdW", "program": "VASP 6.6.1", "values": {"formation energy": -0.416}}, {"method": "optB86b-vdW", "program": "VASP 6.6.1", "values": {"formation energy": -0.43}}, {"method": "optB88-vdW", "program": "VASP 6.6.1", "values": {"formation energy": -0.447}}, {"method": "PBE+D3", "program": "our DFT code", "values": {"formation energy": -0.405}, "vCPU_hours": 0.12, "longest_run": "Our DFT code, PBE+D3 single point with band energies (8 atoms, 240 k-points, bands at 197 k-points): 23 s on 4 vCPUs (Intel Xeon)"}, {"method": "rev-vdW-DF2", "program": "VASP 6.6.1", "values": {"formation energy": -0.429}}, {"method": "revPBE+D3", "program": "our DFT code", "values": {"formation energy": -0.392}, "vCPU_hours": 0.13, "longest_run": "Our DFT code, revPBE+D3 single point with band energies (8 atoms, 240 k-points, bands at 197 k-points): 25 s on 4 vCPUs (Intel Xeon)"}, {"method": "rVV10", "program": "VASP 6.6.1", "values": {"formation energy": -0.394}}, {"method": "vdW-DF-cx", "program": "VASP 6.6.1", "values": {"formation energy": -0.423}}, {"method": "vdW-DF2", "program": "VASP 6.6.1", "values": {"formation energy": -0.424}}, {"method": "vdW-DF3-opt2", "program": "VASP 6.6.1", "values": {"formation energy": -0.428}}, {"method": "BEEF-vdW, with its ensemble's spread", "program": "VASP 6.6.1", "relaxed_again_from": "r²SCAN", "uncertainty_of_the_calculation": {"formation energy": 0.06}, "values": {"formation energy": -0.416}}], "meta-GGAs": [{"method": "LAK", "program": "VASP 6.6.1", "values": {"formation energy": -0.433}, "notes_on_the_results": {"notes": ["Its formation energy is from double hcp La (space group P6_3/mmc, antiferromagnetic in LAK, unlike the real metal) and fcc Al (space group Fm-3m)."]}}, {"method": "MS2", "program": "VASP 6.6.1", "values": {"formation energy": -0.441}}, {"method": "revTPSS", "program": "VASP 6.6.1", "notes": ["In our tests this functional took one or more elements, which it isn't run on, to energies that seem too low by over 0.1 eV per atom. A compound could do the same."], "values": {"formation energy": -0.414}}, {"method": "r²SCAN", "program": "our DFT code", "values": {"formation energy": -0.466, "cohesive energy": 4.23}, "vCPU_hours": 0.15, "longest_run": "Our DFT code, r²SCAN single point (8 atoms, 420 k-points): 19 s on 4 vCPUs (AMD EPYC)"}, {"method": "r²SCAN", "program": "VASP 6.6.1", "values": {"formation energy": -0.465, "cohesive energy": 4.23}}, {"method": "r²SCAN", "program": "ABINIT 10.8.3", "values": {"formation energy": -0.47}}, {"method": "r²SCAN+D3", "program": "our DFT code", "values": {"formation energy": -0.461}, "vCPU_hours": 0.17, "longest_run": "Our DFT code, r²SCAN+D3 single point (8 atoms, 448 k-points): 25 s on 4 vCPUs (Intel Xeon)"}, {"method": "r²SCAN+D4", "program": "our DFT code", "values": {"formation energy": -0.462}, "vCPU_hours": 0.21, "longest_run": "Our DFT code, r²SCAN+D4 single point (8 atoms, 420 k-points): 25 s on 4 vCPUs (Intel Xeon)"}, {"method": "r²SCAN+rVV10", "program": "our DFT code", "values": {"formation energy": -0.468, "cohesive energy": 4.45}, "vCPU_hours": 0.17, "longest_run": "Our DFT code, r²SCAN+rVV10 single point (8 atoms, 420 k-points): 25 s on 4 vCPUs (Intel Xeon)"}, {"method": "SCAN", "program": "VASP 6.6.1", "values": {"formation energy": -0.457}}], "hybrid functionals": [{"method": "B3LYP", "program": "our DFT code", "values": {"formation energy": -0.525}, "vCPU_hours": 1.1, "longest_run": "Our DFT code, B3LYP relaxation (8 atoms, 75 k-points, 5 steps): 3.6 min on 16 vCPUs (AMD EPYC)"}, {"method": "HSE06", "program": "our DFT code", "values": {"formation energy": -0.495}, "vCPU_hours": 0.83, "longest_run": "Our DFT code, HSE06 relaxation (8 atoms, 75 k-points, 4 steps): 2.6 min on 16 vCPUs (AMD EPYC)"}, {"method": "HSE06", "program": "VASP 6.6.1", "values": {"formation energy": -0.508}}, {"method": "HSE06+D3", "program": "our DFT code", "values": {"formation energy": -0.505}, "vCPU_hours": 0.86, "longest_run": "Our DFT code, HSE06+D3 relaxation (8 atoms, 75 k-points, 5 steps): 2.6 min on 16 vCPUs (AMD EPYC)"}, {"method": "HSEsol", "program": "our DFT code", "values": {"formation energy": -0.495}, "vCPU_hours": 1.4, "longest_run": "Our DFT code, HSEsol relaxation (8 atoms, 75 k-points, 4 steps): 4.6 min on 16 vCPUs (AMD EPYC)"}, {"method": "PBE0", "program": "our DFT code", "values": {"formation energy": -0.522}, "vCPU_hours": 1.2, "longest_run": "Our DFT code, PBE0 relaxation (8 atoms, 75 k-points, 4 steps): 4.0 min on 16 vCPUs (Intel Xeon)"}, {"method": "r²SCAN0", "program": "our DFT code", "values": {"formation energy": -0.549}, "vCPU_hours": 1.4, "longest_run": "Our DFT code, r²SCAN0 relaxation (8 atoms, 75 k-points, 4 steps): 4.6 min on 16 vCPUs (AMD EPYC)"}, {"method": "r²SCANh", "program": "our DFT code", "values": {"formation energy": -0.5}, "vCPU_hours": 0.84, "longest_run": "Our DFT code, r²SCANh relaxation (8 atoms, 75 k-points, 3 steps): 2.6 min on 16 vCPUs (Intel Xeon)"}]}, "without_a_value": [{"methods": ["r²SCAN-L in VASP"], "why": "Our set-up doesn't run it."}, {"methods": ["OFR2 in VASP"], "why": "Our set-up doesn't run it."}, {"methods": ["AFQMC on cohesion, on r²SCAN in our DFT code"], "why": "Our set-up doesn't run it: AFQMC isn't set up for La, for want of an atomic dataset with which its Hartree–Fock and RPA parts are known to be sound."}, {"methods": ["diffusion Monte Carlo on cohesion, on r²SCAN in our DFT code"], "why": "Our set-up doesn't run it: As it's set up here, diffusion Monte Carlo takes only an insulator without moments, and this crystal isn't one."}, {"methods": ["the RPA on formation and cohesion, on r²SCAN in our DFT code"], "why": "It gave no result. r²SCAN's electrons, on which the RPA rests, did not reach self-consistency."}]}